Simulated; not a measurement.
{"series": "H on O's site in monoclinic ZrO2, at each charge, as a scatterer of heat", "what_changes": "the charge", "about": "These values are gathered from the members' own records, and the series may have further members that aren't given here. A pair of members is compared in the methods that have both. The methods disagree on it if two put it in opposite orders, each by more than any stated margin, and it's otherwise too close to tell if one is within that margin. Signs are counted likewise. A percentage is null where the mean size is within the margin. Agreement between methods doesn't show that they're right.", "quantities": [{"quantity": "the thermal resistivity that 1e20 defects per cm³ add at 300 K, in m K/kW", "methods_and_checks": ["Each value is from VASP's force constants in that method, our T-matrix for one defect, and phono3py's Boltzmann equation, with our own sum over the three lowest branches. HSE06 and PBEsol take part of their force constants from r²SCAN, so the three aren't independent. Scattering by free carriers is left out, and for dopants that give them the measured added resistivity is typically four times r²SCAN's. For other impurities r²SCAN's is typically off by a factor of 1.6, either way. Both missed our pass mark of 1.5. Defects nearly always lower the conductivity, so the tally of signs says little here."], "members": [{"member": "a charge of +1", "note": "It's at 4e (0.4302, 0.1654, 0.6567).", "r²SCAN": 5.69, "HSE06": 5.63, "PBEsol": 5.41}, {"member": "a charge of −1", "note": "It's rough in PBEsol, for a reason that its own record gives. It's at 4e (0.4302, 0.1654, 0.6567).", "r²SCAN": 15.4, "HSE06": 15.1, "PBEsol": 16.3}], "agreement": {"all methods": {"on_each_member's_sign": {"agree": 2, "disagree": 0}, "on_each_pair's_order": {"agree": 1, "disagree": 0}}, "HSE06 against r²SCAN": {"on_each_member's_sign": {"agree": 2, "disagree": 0}, "on_each_pair's_order": {"agree": 1, "disagree": 0}, "mean_difference": -0.18, "mean_absolute_difference_as_percent_of_the_mean_size": 1.7, "mean_absolute_difference_in_changes_between_members_as_percent_of_their_mean_size": 2.5}, "PBEsol against r²SCAN": {"on_each_member's_sign": {"agree": 2, "disagree": 0}, "on_each_pair's_order": {"agree": 1, "disagree": 0}, "mean_difference": 0.31, "mean_absolute_difference_as_percent_of_the_mean_size": 5.6, "mean_absolute_difference_in_changes_between_members_as_percent_of_their_mean_size": 12.2}}}, {"quantity": "the fall in the conductivity, as a mean over directions, at 300 K with 1e20 defects per cm³, in per cent", "methods_and_checks": ["Each value is from VASP's force constants in that method, our T-matrix for one defect, and phono3py's Boltzmann equation, with our own sum over the three lowest branches. HSE06 and PBEsol take part of their force constants from r²SCAN, so the three aren't independent. Scattering by free carriers is left out, and for dopants that give them the measured added resistivity is typically four times r²SCAN's. For other impurities r²SCAN's is typically off by a factor of 1.6, either way. Both missed our pass mark of 1.5. Defects nearly always lower the conductivity, so the tally of signs says little here."], "members": [{"member": "a charge of +1", "note": "It's at 4e (0.4302, 0.1654, 0.6567).", "r²SCAN": 5.8, "HSE06": 5.7, "PBEsol": 5.5}, {"member": "a charge of −1", "note": "It's rough in PBEsol, for a reason that its own record gives. It's at 4e (0.4302, 0.1654, 0.6567).", "r²SCAN": 14.3, "HSE06": 13.9, "PBEsol": 15.1}], "agreement": {"margin": 1.0, "all methods": {"on_each_member's_sign": {"agree": 2, "disagree": 0}, "on_each_pair's_order": {"agree": 1, "disagree": 0}}, "HSE06 against r²SCAN": {"on_each_member's_sign": {"agree": 2, "disagree": 0}, "on_each_pair's_order": {"agree": 1, "disagree": 0}, "mean_difference": -0.25, "mean_absolute_difference_as_percent_of_the_mean_size": 2.5, "mean_absolute_difference_in_changes_between_members_as_percent_of_their_mean_size": 3.5}, "PBEsol against r²SCAN": {"on_each_member's_sign": {"agree": 2, "disagree": 0}, "on_each_pair's_order": {"agree": 1, "disagree": 0}, "mean_difference": 0.25, "mean_absolute_difference_as_percent_of_the_mean_size": 5.5, "mean_absolute_difference_in_changes_between_members_as_percent_of_their_mean_size": 12.9}}}, {"quantity": "the guest's mean stiffness against being moved alone, as a change in per cent from that of the atom that it replaces", "methods_and_checks": ["Each value is from VASP's force constants in that method, our T-matrix for one defect, and phono3py's Boltzmann equation, with our own sum over the three lowest branches. HSE06 and PBEsol take part of their force constants from r²SCAN, so the three aren't independent. Scattering by free carriers is left out, and for dopants that give them the measured added resistivity is typically four times r²SCAN's. For other impurities r²SCAN's is typically off by a factor of 1.6, either way. Both missed our pass mark of 1.5."], "members": [{"member": "a charge of +1", "note": "It's at 4e (0.4302, 0.1654, 0.6567).", "r²SCAN": -69.0, "HSE06": -69.0, "PBEsol": -69.0}, {"member": "a charge of −1", "note": "It's rough in PBEsol, for a reason that its own record gives. It's at 4e (0.4302, 0.1654, 0.6567).", "r²SCAN": -68.0, "HSE06": -68.0, "PBEsol": -68.0}], "agreement": {"margin": 2.0, "all methods": {"on_each_member's_sign": {"agree": 2, "disagree": 0}, "on_each_pair's_order": {"agree": 0, "disagree": 0, "too_close_to_tell": 1}}, "HSE06 against r²SCAN": {"on_each_member's_sign": {"agree": 2, "disagree": 0}, "on_each_pair's_order": {"agree": 0, "disagree": 0, "too_close_to_tell": 1}, "mean_difference": 0.0, "mean_absolute_difference_as_percent_of_the_mean_size": 0.0, "mean_absolute_difference_in_changes_between_members_as_percent_of_their_mean_size": null}, "PBEsol against r²SCAN": {"on_each_member's_sign": {"agree": 2, "disagree": 0}, "on_each_pair's_order": {"agree": 0, "disagree": 0, "too_close_to_tell": 1}, "mean_difference": 0.0, "mean_absolute_difference_as_percent_of_the_mean_size": 0.0, "mean_absolute_difference_in_changes_between_members_as_percent_of_their_mean_size": null}}}]}